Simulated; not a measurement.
{"formula": "Na3CrV3S8", "space_group": "R3m", "property": "band gap", "method": {"name": "HSE06, without phonons or spin–orbit coupling", "program": "dft", "known_error": "In our tests on 44 magnetic insulators of 3d metals, HSE06 missed the measured gap, mostly an edge of absorption, by 0.7 eV on average, and was usually too wide."}, "notes": ["The least direct gap is taken within one spin.", "HSE06's band edges were sought on its k-mesh, at points where the ground state's bands lie at or near their edges, and where its own levels pointed to a narrower gap. So a place that symmetry doesn't fix is usually taken from those bands, and is only rough.", "HSE06 can open a false gap in a magnetic chalcogenide, pnictide or intermetallic compound of V, Cr, Fe, Co or Ni that is really a metal, or make a real gap far too wide: in one of our tests three times the measured one.", "Coordinates of k are in the reciprocal axes of the conventional cell.", "The remaining notes are on the crystal's structure and ground state.", "Without a U, r²SCAN can turn an insulating sulfide or selenide with moments into a metal, as r²SCAN did GaV₄S₈ in our tests, though most such metals had no gap in HSE06 either.", "r²SCAN can give a metal moments that are too large, or that the real one lacks, and can choose the wrong order."], "caution": "The crystal's structure or ground state is in some doubt; see the notes after the results.", "structure": {"cell": {"a": 6.979, "c": 19.897}, "sites": [["Na", "9b", 0.1595, 0.8405, 0], ["Cr", "3a", 0, 0, 0.1691], ["V", "9b", 0.1541, 0.8459, 0.5003], ["S", "3a", 0, 0, 0.4258], ["S", "3a", 0, 0, 0.896], ["S", "9b", 0.1674, 0.8326, 0.237], ["S", "9b", 0.1671, 0.8329, 0.7698]], "relaxed_in": "r²SCAN", "starting_structure": "a calculated one from the Alexandria database"}, "values": {"band_gap_eV": 0.91, "gap_type": "indirect", "valence_top_at": "Γ", "conduction_bottom_at": "near k = (0.25, 0, 0.25)", "least_direct_gap_eV": 0.94, "least_direct_gap_at": "near k = (0.08, 0, 0.08)"}, "ground_state": {"method": "r²SCAN", "program": "dft", "energy_above_hull_meV_per_atom": 12, "band_gap_eV": 0.0, "magnetic_order": "ferromagnetic", "kind_of_order_is_decided_in_this_method": false}, "notes_on_the_results": {"notes": ["At their nearest, the two edges' k-points lie 0.27 Å⁻¹ apart.", "Both edges belong to the majority spin.", "The structure was relaxed as a metal's, since r²SCAN leaves it no gap.", "The remaining notes are on the crystal's structure and ground state.", "The crystal's relaxation began in space group R-3m with 15 atoms in the primitive cell, and didn't keep that symmetry.", "The magnetic order is undecided, since an order that lay near or below parallel spins in rougher runs has no final run on this structure."]}, "run_times": {"this_property": ["HSE06 single point with band energies, 4 runs (15 atoms, 60 k-points, spin-polarised): from 1.7 min (bands at 9 k-points) to 6.4 min (bands at 15 k-points) on 16 vCPUs, summing to 16 min.", "PBEsol+U single point, 6 runs (15 atoms, 16 k-points, spin-polarised): 10 to 49 s each on 4 vCPUs (Intel Xeon), summing to 3.8 min.", "PBEsol+U search for the lowest filling of the orbitals (15 atoms, 16 k-points, spin-polarised, light settings): 3.3 min on 4 vCPUs (Intel Xeon).", "Together these used 4.8 vCPU-hours."]}}